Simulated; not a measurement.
{"formula": "VCoAl5", "space_group": "P4/mmm", "property": "magnetic ground state among collinear orders", "method": {"name": "r²SCAN", "program": "dft", "known_error": "On metals of V to Ni other than oxides and halides in our tests, it told rightly whether a magnet has a net moment or is an antiferromagnet in 82 of 96, made strong magnets' net moments 14% too large on average, and gave moments to 13 of 22 that have no magnetic order. Its competing phases and elements may have used any of our builds. Put on one zero, their energies agreed within 0.13 meV per atom in nine of ten, but about one magnetic run in fifty ended in another state."}, "notes": ["The moments are spins alone, and a site's is that within a sphere whose radius is about 0.4 of its atom's shortest bond.", "r²SCAN puts the magnetic metals Cr, Fe and Co too low in energy beside many of their compounds, so one that has been made can seem unstable, most of all where that element is among its competing phases.", "Plain r²SCAN's moments in the antiferromagnetic metals that we tested were about right where the measured ones are large, but 1 to 2 μB too high where those are about 2 μB or less. Plain r²SCAN also gives moments, small or large, to many metals that have no magnetic order."], "caution": "Some of these results are doubtful; see the notes after them.", "structure": {"cell": {"a": 4.045, "c": 6.334}, "sites": [["V", "1a", 0, 0, 0], ["Co", "1b", 0, 0, 0.5], ["Al", "1c", 0.5, 0.5, 0], ["Al", "4i", 0, 0.5, 0.2932]], "relaxed_in": "r²SCAN", "starting_structure": "a calculated one from the Alexandria database"}, "values": {"magnetic_order": "antiferromagnetic", "kind_of_order_is_decided_in_this_method": true, "net_moment_μB_per_formula_unit": 0.0, "site_moments_μB": {"V": [1.84, -1.84], "Co": [0.6, -0.6]}, "list_of_orders": [{"order": "parallel spins", "energy_meV_per_magnetic_atom": 0}, {"order": "the ground state's order (spins opposed in all of the V–V pairs at 4.06 Å and none at 6.29 Å)", "energy_meV_per_magnetic_atom": 2.1}, {"order": "spins opposed in none of the V–V pairs at 4.06 Å and half at 6.29 Å", "energy_meV_per_magnetic_atom": 10.2}, {"order": "spins opposed in none of the V–V pairs at 4.06 Å and all at 6.29 Å", "energy_meV_per_magnetic_atom": 13.0}]}, "ground_state": {"method": "r²SCAN", "program": "dft", "energy_above_hull_meV_per_atom": 65}, "notes_on_the_results": {"notes": ["By their coarse meshes of k-points, the list's energies can be several meV off.", "Spins are opposed in all of the Co–V pairs at 3.17 Å and in all of the Co–Co pairs at 4.04 Å. The spins form alternating (112) layers, 2.1 Å apart.", "This is the lowest state found from eight collinear starts. The list's distances and energies, per V or Co atom, are from rougher runs with fewer k-points, on the structure relaxed from parallel spins. With the two compared states relaxed and with the full k-points, this state lies 10.6 meV per V or Co atom below parallel spins. The list leaves out further states, from +41 up."]}}